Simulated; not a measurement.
{"material": "amorphous Si₅₆Ba₃₄B₁₀ oxynitride with 25% N", "nominal_atomic_percent": {"B": 4.11, "Ba": 13.99, "N": 14.72, "O": 44.15, "Si": 23.03}, "how_its_cells_were_made": "The learned potential PET-MAD-S 1.6 cooled 6 melts of about 98 atoms (starting temperature 3800 to 4500 K) at 110 to 120 K/ps, with its pressure corrected to DFT's, to 45% of their starting temperature, and then to 300 K in a few ps. VASP, in r²SCAN+rVV10 without spin, then relaxed each glass's atoms and volume at 0 K. Springs kept the hot anions from pairing. So fast a quench leaves more disorder than a real glass has, and the composition may really crystallise or unmix.", "caution": "Some of these results are doubtful; see the notes after them.", "cells": 6, "density": {"method": "The volume that VASP's r²SCAN+rVV10 gave after the learned potential's quench.", "known_error": "It was 4% from the measured density (root mean square) in 45 oxide glasses and dense films.", "g_per_cm3": 3.8}, "thermal_conductivity": {"method": "Calculated by the harmonic theory of Allen and Feldman, in r²SCAN+rVV10 without spin, by our plane-wave PAW DFT code. That relaxed each cell's atoms again at its volume, to 0.003 eV/Å, and found its force constants by perturbation theory, at 500 eV and Γ. They were interpolated to 4×4×4 wavevectors, with the long-ranged forces of the Born charges. A mode's diffusivity sums its couplings to the others by the heat flux, and we gave that sum's delta function a Gaussian's standard deviation of 1.3 to 1.4 meV, which is four spacings of the lower half of the modes. The modes have Bose–Einstein statistics, and the structure is frozen at every temperature. Anharmonicity, the long free paths of sound waves, any electrons' heat and a film's interfaces are left out.", "known_error": "It usually reads low, and it failed its check on films. For about 55 bulk oxide glasses at room temperature, it gave a median 0.8 of the measured value, and 0.65 to 1.1 for eight in ten. About a quarter of those were measured as diffusivities, which we multiplied by our own heat capacities. For 19 oxide and nitride films the median was 0.8 too, but that range was 0.5 to 1.6, and it predicted the changes between one laboratory's films no better than assuming none. In–Zn and In–Ga–Zn oxides read 0.45 to 0.75, and no oxide of Hf or Zr could be checked. Other temperatures are nearly unchecked, and the cold values can be much lower still, as Si₃N₄'s was at 100 K.", "numerical_tests": "In tests on three to fourteen oxide cells each, other k-points, a higher cutoff or HSE06 moved the value at 300 K by under 2%. Twice the atoms moved Al₂O₃'s by 2%, and SiO₂'s by −1 ± 8%. VASP's force constants, with our own sum, agreed within 3% in two cells.", "cautions": ["Some of these results are doubtful; see the notes after them."], "at_300_k_w_per_m_k": 0.517, "its_standard_error_over_the_cells": 0.02, "by_cell_at_300_k_w_per_m_k": {"1": 0.478, "2": 0.49, "3": 0.46, "4": 0.577, "5": 0.561, "6": 0.537}, "thermal_diffusivity_at_300_k_mm2_per_s": 0.293, "by_temperature_w_per_m_k": {"100 K": 0.289, "150 K": 0.376, "200 K": 0.438, "250 K": 0.483, "300 K": 0.517, "400 K": 0.564, "500 K": 0.593, "600 K": 0.612}, "notes_on_the_results": {"cautions": ["In cells 1, 3 and 4, some interpolated modes away from Γ are imaginary, and are left out."]}}, "minimum_thermal_conductivity": {"method": "Cahill and Pohl's formula, for comparison, with the speeds of sound from Voigt's averages of VASP's r²SCAN+rVV10 elastic constants. For those a learned potential proposed how the ions follow a strain.", "known_error": "For about 75 oxides and nitrides, the value at 300 K was a median 1.0 times the measured one, and 0.7 to 1.6 for eight in ten. Such cells' Young's moduli average about a fifth under the measured ones, so the speeds are probably a tenth low.", "longitudinal_and_transverse_speeds_km_per_s": [4.67, 2.52], "at_300_k_w_per_m_k": 0.8, "at_high_temperature_w_per_m_k": 0.87}, "thermodynamics": {"method": "Our harmonic sums over the same r²SCAN+rVV10 modes of our DFT code, at constant volume.", "known_error": "They weren't checked against measurements. They leave out anharmonicity, expansion, the glass transition and the configurational entropy.", "heat_capacity_j_per_g_k": {"100 K": 0.209, "150 K": 0.293, "200 K": 0.361, "250 K": 0.418, "300 K": 0.464, "400 K": 0.533, "500 K": 0.579, "600 K": 0.61}, "vibrational_entropy_at_300_k_j_per_k_and_mole_of_atoms": 18.7, "zero_point_energy_mev_per_atom": 90.0}, "vibrations": {"method": "Our sums over the same harmonic r²SCAN+rVV10 modes and Allen–Feldman diffusivities of our DFT code, with the cells pooled. A participation ratio is 1 where all atoms share a mode's energy equally.", "known_error": "They weren't checked against measurements. In four cells of various glasses, VASP's wavenumbers agreed within about 5 cm⁻¹ (root mean square). So small a cell describes the lowest band poorly, and overstates a localised mode's participation ratio.", "columns": ["per cent of the modes", "their mean diffusivity in mm²/s", "per cent of the conductivity at 300 K", "their mean participation ratio at Γ", "per cent of the infrared intensity at Γ, by the Born charges of every cell"], "by_wavenumber_per_cm": {"0 to 100": [12.5, 0.448, 28.9, 0.14, 1.2], "100 to 200": [15.4, 0.329, 25.3, 0.34, 4.6], "200 to 300": [11.4, 0.282, 14.9, 0.35, 2.4], "300 to 400": [10.7, 0.272, 12.0, 0.38, 3.8], "400 to 500": [10.6, 0.258, 9.8, 0.39, 8.6], "500 to 600": [6.3, 0.15, 2.9, 0.26, 4.0], "600 to 700": [5.0, 0.156, 1.9, 0.24, 3.2], "700 to 800": [5.2, 0.113, 1.2, 0.18, 6.9], "800 to 900": [4.5, 0.084, 0.6, 0.13, 12.8], "900 to 1000": [7.3, 0.149, 1.3, 0.16, 20.5], "1000 to 1100": [6.0, 0.191, 1.0, 0.15, 16.7], "1100 to 1200": [2.7, 0.1, 0.2, 0.06, 5.5], "1200 to 1300": [0.9, 0.06, 0.0, 0.04, 2.3], "1300 to 1400": [0.5, 0.039, 0.0, 0.02, 2.2], "1400 to 1500": [0.3, 0.079, 0.0, 0.02, 1.9], "1500 to 1600": [0.1, 0.001, 0.0, 0.03, 0.0], "1800 to 1900": [0.3, 0.022, 0.0, 0.02, 1.7], "1900 to 2000": [0.2, 0.037, 0.0, 0.02, 1.6]}}, "dielectric_response": {"method": "Perturbation theory in r²SCAN+rVV10 by our DFT code, on a shifted 2×2×2 mesh, with the ions' part from the harmonic modes at Γ. One soft mode can dominate that part in a cell, so these are medians over every cell.", "known_error": "These weren't themselves checked against measurements. In 356 oxide cells both constants were a median 2% above those of a method in VASP, whose static constant erred by about 25% against measured oxides. That one was 1.6 to 1.8 times too high for five of nine films with much La or Zr, and only 0.4 to 0.6 of the four highest measured constants, those of Nb₂O₅, SrTa₂O₆, LaLuO₃ and a bismuth borate.", "electronic_dielectric_constant": 2.97, "static_dielectric_constant": 9.57, "mean_born_charges_e": {"B": 1.8, "Ba": 2.65, "N": -2.15, "O": -1.88, "Si": 3.05}}, "notes_on_the_results": {"caution": ["In these cells, as last relaxed in r²SCAN+rVV10 by our DFT code, boron has only two neighbours within 2 Å at 9 of 24 sites. The learned potential's fast quench often leaves such atoms, which a real glass needn't have. In r²SCAN+rVV10, cells with them typically have a harmonic mode at 1,800 to 2,100 cm⁻¹, which cells without them lack."]}, "run_times": ["r²SCAN+rVV10 relaxation, perturbation theory with a field and Allen–Feldman sums in our DFT code, 6 runs (95 to 102 atoms): 345 to 551 s each on 16 vCPUs (AMD EPYC)."]}